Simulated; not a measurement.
{"formula": "YRh2Al", "space_group": "Fm-3m", "property": "optical response and colour of a metal", "method": {"name": "r²SCAN", "program": "dft", "known_error": "In our tests on 21 metals, its reflectance near 633 nm missed the measured one by 4 percentage points in the median, but by 19 to 28 in copper, TiN and AuAl₂, and in an earlier test by 38 in VN."}, "notes": ["The spectrum is that of independent particles, without local fields or spin–orbit coupling. The free electrons' damping isn't calculated, but taken as 0.1 eV. The transitions between bands are smeared by 0.1 eV, and their lifetimes, which would smooth peaks and dips, are left out.", "A reflectance is a flat surface's at normal incidence, and the colour is that of its mirror reflection in daylight. They and ε are means over polarisations. The film is free-standing and has that mean ε, and the sunlight is AM1.5G. The sphere is far smaller than the wavelength, and a value for a range is a mean over photon energy. The dip is the lowest clear local minimum from 390 to 750 nm, and its place is only rough.", "The lowest plasmon is taken as the first energy at which ε₁ rises through zero with an ε₂ under 2, or under 5 if that zero is sharp. The strongest peak of energy loss can lie far higher. Over 8 eV ε₁ often grazes zero, so the plasmon can be many eV wide, and another zero could have counted. Its energy hasn't been tested against measurement."], "values": {"unscreened_plasma_energy_of_free_electrons_eV": 2.74, "lowest_plasmon_eV": 15.15, "interband_onset_eV": null, "reflectance_percent": {"450 nm": 46, "550 nm": 35, "633 nm": 51, "650 nm": 57}, "permittivity_at_633_nm": {"ε1": -3.8, "ε2": 7.7}, "dip_in_reflectance": {"wavelength_nm": 570, "reflectance_percent": 31}, "interband_ε2": {"0.5 eV": 75, "0.75 eV": 65, "1 eV": 50, "1.25 eV": 37, "1.5 eV": 26, "2 eV": 7.2, "3 eV": 11, "5 eV": 7.0}, "plasmonic_quality_−ε1/ε2_at_633_nm": 0.5, "colour_CIELAB": {"L*": 68, "a*": 8, "b*": -9, "C*": 12}, "sunlight_absorbed_by_an_opaque_piece_percent": 42, "daylight_through_a_10_nm_film_percent": 42, "absorption_of_a_small_sphere_in_water_um2_per_um3": {"400 to 700 nm": 20, "700 to 1350 nm": 4.6}, "mean_interband_ε2_from_800_to_2500_nm": 49}, "structure": {"cell": {"a": 6.418}, "sites": [["Y", "4a", 0, 0, 0], ["Rh", "8c", 0.25, 0.25, 0.25], ["Al", "4b", 0.5, 0.5, 0.5]], "relaxed_in": "r²SCAN", "starting_structure": "a calculated one from the Open Quantum Materials Database"}, "ground_state": {"method": "r²SCAN", "program": "dft", "energy_above_hull_meV_per_atom": 97, "magnetic_order": "none"}, "notes_on_the_results": {"notes": ["The mean ε₁ first rises through zero at 0.44 eV, but with an ε₂ of 90 that is too damped to count as a plasmon. The lowest zero that is sharp, or has little loss, is the plasmon at 15.15 eV.", "Up to 8 eV, the mean ε₂ of the transitions between bands has local peaks of 16 at 2.6 eV, 13 at 3.8 eV and 8.6 at 6.0 eV. It is already over 1 at 0.3 eV, the lowest energy that is looked at, so no onset is given. A clear window, in which it stays under 1 just above the plasmon, is looked for only where the plasmon lies under 5 eV.", "Between 0.5 and 5 eV, a small sphere of it in water absorbs with its most prominent peak at 2.00 eV, where its cross-section for each volume is 29 μm² per μm³ and ε is −2.5 + 7.3i. By 5 eV that cross-section has risen further, to 50. The sphere's plasmon needs ε₁ near −3.5 and a small ε₂."]}, "run_times": {"this_property": ["r²SCAN single point with independent-particle optics (4 atoms, 1,024 k-points, 61 bands, k·p interpolation between the k-points): 30 s on 4 vCPUs (Intel Xeon)."]}}